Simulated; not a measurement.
{"formula": "CdGeAs2", "space_group": "I-42d", "property": "sound speeds, the Debye temperature, and rough estimates of the thermal conductivity", "method": {"name": "Christoffel's equation for sound, starting from the crystal as relaxed in AM05", "program": "VASP 6.6.1", "run_in": "AM05", "by_quantity": ["Debye temperature, longitudinal speed of sound, transverse speed of sound: AM05, from the elastic constants"], "in_general": "The elastic constants, from strained cells in the ground state's own method, give the speeds and the Debye temperature. Cahill's model gives the conductivity of a glass, and Slack's formula a rough one for the crystal, with no scattering calculated and the anharmonicity guessed from Poisson's ratio. In our test on 51 measured crystals, with r²SCAN's elastic constants, Slack's was typically off by a factor of 2.6, either way. The ground state's own program gives the stresses. Our own scripts fit the elastic constants to them, and apply the published formulas."}, "structure": {"cell": {"a": 5.959, "c": 11.322}, "sites": [["Cd", "4a", 0, 0, 0], ["Ge", "4b", 0, 0, 0.5], ["As", "8d", 0.2757, 0.25, 0.125]], "relaxed_in": "AM05", "starting_structure": "a calculated one from the Materials Project"}, "values": {"longitudinal_sound_speed_of_a_polycrystal_in_km/s": 4.2, "shear_sound_speed_of_a_polycrystal_in_km/s": 2.31, "Debye_mean_of_the_sound_speeds_in_km/s": 2.56, "highest_sound_speed_in_any_direction_in_km/s": 4.47, "lowest_sound_speed_in_any_direction_in_km/s": 1.83, "acoustic_impedance_of_a_polycrystal_in_MRayl": 23.2, "Debye_temperature_from_the_elastic_constants_in_K": 260, "least_lattice_thermal_conductivity_at_300_K_by_Cahill's_model_in_W/(m_K)": 0.54, "lattice_thermal_conductivity_at_300_K_by_Slack's_formula_in_W/(m_K)": 4.1}, "notes_on_the_results": {"notes": ["Sound, from the elastic constants by VASP's AM05: in a polycrystal 4.20 km/s lengthwise and 2.31 in shear, from a bulk modulus of 57.9 GPa, a shear modulus of 29.6 GPa and a density of 5.53 g/cm³. Its acoustic impedance is 23.2 MRayl.", "The three waves' speeds in km/s are 3.97, 2.68 and 2.63 along a; 3.75, 2.68 and 2.68 along c. Over all directions they range from 1.83 to 4.47.", "Debye temperature: 260 K, from a mean speed of 2.56 km/s, which is over the single crystal's directions and weights the slowest waves most.", "Cahill's model gives 0.54 W/(m K) at 300 K for the conductivity that its lattice would have as a glass, which is roughly the least that it could have.", "Slack's formula gives 4.1 W/(m K) at 300 K, for 8 atoms in the primitive cell and a Grüneisen parameter of 1.66, which is only guessed from Poisson's ratio, 0.28. No scattering of phonons was calculated."]}, "run_times": {"this_calculation": ["The learned potential PET-OMat, finite-difference Hessian to precondition DFT's relaxation, 4 runs (8 atoms): 11 to 13 s each on 4 vCPUs (AMD EPYC), summing to 49 s.", "VASP, AM05 relaxation in a fixed cell for the elastic constants, 4 runs (8 atoms, 12×12×12 k-mesh): from 12 min to 87 min (both of those: 3 steps) on 16 vCPUs, summing to 3.1 h.", "Together these used 50 vCPU-hours."]}}